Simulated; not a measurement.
{"property": "core-level binding energies and their shifts (XPS)", "surface": "bare RuAl(110)", "species": "SiF2 (silicon difluoride), adsorbed whole. Its Si is bonded to 2 Ru of the surface.", "structure_from": "r²SCAN+rVV10 in our DFT code relaxed it, after a search with a learned potential. It's the lowest structure found in which the adsorbate stays whole, and its reactions, which may lead lower, weren't searched for. In that functional it lies at -3.46 eV from the clean slab and the free adsorbate.", "series": ["Core levels after adsorption of SiF2 on bare silicides and aluminides, changing the compound"], "slab": "The slab was cut from the bulk crystal, with 4 atomic layers. The lowest 2 are held at the bulk's places. Here its cell has 32 Ru, 32 Al, Si and 2 F in all, on 1.00 nm², which makes 1.00 of the added species per nm².", "definition": "A binding energy is the energy that takes one electron out of that atom's core shell, with the other electrons relaxed and the nuclei held, as in the main line of an X-ray photoelectron spectrum (XPS). It counts from the Fermi level. For a shift from a gas, the clean face's work function is added. A shift is this line less the other, so that a positive one is a higher binding energy. Its initial-state part is the change in the depth of the shell's Kohn–Sham level without a hole, and its final-state part is the rest, which is negative where the hole is better screened. Satellites, multiplets and vibrations are left out.", "method": "Plane-wave PAW DFT in VASP 6.6.1, in r²SCAN, RPBE and PBEsol, all on that one structure, with a cutoff of 450 eV, real-space projectors, Gaussian smearing of 0.15 eV, a Γ-centred 3×3 mesh, and the Coulomb kernel cut off across the vacuum. The PAW files are Ru, Al_GW, Si_GW and F. Each energy is the difference of two self-consistent total energies, with and without the hole (ΔSCF). The hole is spherical and has no spin, and the rest of the core is frozen. The runs have no spin. The electron goes to the Fermi level. Our own classical correction, for a charge and its mirror image with the calculated dipole, takes out the repulsion of the hole's periodic images. Charges are Bader's, from critic2, and count the hole's own. They're only a rough guide to a shift, since a hole makes its atom's basin swell, and the border between two atoms of one element moves easily. So a species' gain of Bader electrons overstates what the hole draws from the slab, most of all where its atom is bonded to the surface. A bond here is a distance within about 0.4 Å of the sum of two covalent radii.", "scale": "The calculation gives only differences, so each functional is made to match one measured line of each element, which no shift depends on: Si 2p3/2 at 107.1 eV in SiH4 gas (our estimate from the 107.3 eV that Ozaki et al., 2016 give for Si 2p, which we take for the doublet's centre); F 1s at 694.31 eV in HF gas (as given by Beach, 1985); Ru 3d5/2 at 280 eV from the Fermi level in ruthenium (as given by the X-Ray Data Booklet); Al 2p3/2 at 72.7 eV from the Fermi level in aluminium (as given by Preobrajenski et al., 2021).", "known_errors": "Our lab check was on faces of metals, clean and with atoms or small molecules. r²SCAN missed 19 measured shifts of the substrate's own top atoms by 0.07 eV on average, or 20% of their mean size (RPBE by 0.06 eV and PBEsol by 0.06 eV), and by 0.1 at most, and had the right sign in 15 of the 15 of 0.2 eV or more. It missed 34 binding energies by 0.20 eV on average, or 0.05% (RPBE by 0.26 eV and PBEsol by 0.27 eV), and by 0.7 at most. In a change of those from one species or surface to another it missed by 0.29 eV, or 23% of the changes' mean size. That met our own marks. It had no case like this one, with such a species on this sort of substrate, so these values' errors may be larger. The scale of Ru and Al is set in a metallic crystal, and carries over to other materials less well. On such scales r²SCAN's binding energies of gases were off from measurements by -0.1 to +0.1 eV for Sn, -1.2 to -0.3 eV for Ti, -1.1 to -0.3 eV for Cr, +0.3 to +0.4 eV for Fe and +0.2 to +0.9 eV for Co (at most 0.3%), and no other element was tested. A distance between such a line and another element's has that error too, and shifts between like compounds should be surer. On the molecules by which we chose the PAW files, r²SCAN's shifts differed on average from those of all-electron PySCF, whose whole core relaxes, by 0.18 eV for Si (7%; 6 molecules; 0.11 eV in the final-state part alone), 0.03 eV for F (3%; 8 molecules; 0.01 eV in the final-state part alone), 0.34 eV for Ru (5%; 3 molecules; 0.07 eV in the final-state part alone) and 0.15 eV for Al (6%; 6 molecules; 0.09 eV in the final-state part alone). In tests on Al, Cu or Ru, a line moved by 0.02 eV on average and 0.07 at most with the holes twice as far apart, at the same coverage (6 holes, in PBEsol); by 0.01 eV on average and 0.02 at most with a finer k-mesh (6 holes, in PBEsol); by 0.04 eV on average and 0.14 at most with a cutoff of 600 eV and exact projectors (6 holes, in r²SCAN). At the top of a tall species the holes' distance moved one by 0.11 eV. No thicker slab of a metal was tested. No shift of a surface species from a free molecule was checked against measurements, and such a one also has the error of the face's vacuum level. The lines are for this coverage, and include the field of the species in the other cells. In three PBEsol tests outside metals, a quarter of the coverage moved a line by 0.14 to 0.37 eV, or 14 to 27% of the species' change to the vacuum level. A line also depends on its structure: bonds 0.02 Å shorter moved one molecule's Hf 4f by 0.22 eV.", "substrate": {"about": "Its own lines are of a hole in a supercell of 128 atoms of the bulk crystal, at the slab's calculated lattice. The scales' crystals have lattices of their own, so even a pure metal's line can differ a little from the one that sets its scale.", "binding_energy_eV": {"Ru 3d5/2": {"r²SCAN": 278.67, "RPBE": 278.71, "PBEsol": 278.68}, "Al 2p3/2": {"r²SCAN": 71.62, "RPBE": 71.71, "PBEsol": 71.67}}, "clean_face's_work_function_eV": {"r²SCAN": 4.75, "RPBE": 4.58, "PBEsol": 4.8}, "work_function_with_the_species_in_r²SCAN_eV": 5.39}, "lines": [{"line": "Si 2p3/2", "atom": "Si1", "which_is": "Si in SiF2, bonded to 2 F, and to 2 Ru of the surface", "atoms_like_it_with_itself": 1, "bond_lengths_ang": {"F": [1.61, 1.61], "surface Ru": [2.36, 2.36]}, "height_over_the_clean_face's_outermost_heavy_atom_ang": 1.9, "binding_energy_eV": {"r²SCAN": 100.31, "RPBE": 100.32, "PBEsol": 100.34}, "shifts": [{"from": "free SiF2's Si bonded to 2 F", "eV": {"r²SCAN": -5.15, "RPBE": -5.14, "PBEsol": -5.05}, "initial-state_part_in_r²SCAN_eV": -0.69, "final-state_part_in_r²SCAN_eV": -4.46}], "in_r²SCAN": {"bader_charge_without_and_with_the_hole_e": [1.92, 1.26], "species'_gain_of_bader_electrons_with_the_hole": 1.5, "correction_for_the_hole's_images_already_included_eV": 0.0}}, {"line": "F 1s", "atom": "F2", "which_is": "F in SiF2, bonded to Si", "atoms_like_it_with_itself": 2, "bond_lengths_ang": {"Si": [1.61]}, "height_over_the_clean_face's_outermost_heavy_atom_ang": 2.9, "binding_energy_eV": {"r²SCAN": 684.93, "RPBE": 684.89, "PBEsol": 684.94}, "shifts": [{"from": "free SiF2's F bonded to Si", "eV": {"r²SCAN": -3.54, "RPBE": -3.58, "PBEsol": -3.47}, "initial-state_part_in_r²SCAN_eV": -0.79, "final-state_part_in_r²SCAN_eV": -2.75}], "in_r²SCAN": {"bader_charge_without_and_with_the_hole_e": [-0.86, -0.08], "species'_gain_of_bader_electrons_with_the_hole": 0.81, "correction_for_the_hole's_images_already_included_eV": -0.06}}, {"line": "Ru 3d5/2", "atom": "Ru3", "which_is": "surface Ru bonded to 6 Al and 4 Ru, and to Si of the species", "atoms_like_it_with_itself": 2, "bond_lengths_ang": {"Al": [2.57, 2.58, 2.6, 2.6, 2.62, 2.64], "Ru": [2.87, 3.02, 3.02, 3.07], "species Si": [2.36]}, "height_over_the_clean_face's_outermost_heavy_atom_ang": 0.1, "binding_energy_eV": {"r²SCAN": 278.74, "RPBE": 278.76, "PBEsol": 278.73}, "shifts": [{"from": "the substrate's own line", "eV": {"r²SCAN": 0.07, "RPBE": 0.05, "PBEsol": 0.04}, "initial-state_part_in_r²SCAN_eV": 0.09, "final-state_part_in_r²SCAN_eV": -0.02}], "in_r²SCAN": {"bader_charge_without_and_with_the_hole_e": [-1.89, -1.74], "correction_for_the_hole's_images_already_included_eV": 0.0}}], "agreement_of_the_functionals": {"shifts_whose_sign_they_agree_on": 2, "shifts_whose_sign_they_disagree_on": 0, "other_shifts_within_0.1_eV_of_zero_in_one_or_more": 1, "their_mean_span": "0.08 eV, or 3% of the shifts' mean size"}, "clean_face's_top_atoms'_binding_energies_in_r²SCAN_eV": ["Ru bonded to 6 Al and 4 Ru, 0.0 Å deep: 278.53", "Ru bonded to 8 Al and 6 Ru, 2.1 Å deep: 278.81"], "structure": {"about": "In Å, with z along the outward normal. The atoms with lines are numbered, and the rest of the species and the slab's nearest atoms follow.", "cell_ang": [[11.907, 0.0, 0.0], [-5.954, 8.42, 0.0], [0.0, 0.0, 20.0]], "atoms": ["Si1 0.00 0.00 0.00", "F2 0.01 1.23 1.04", "Ru3 -1.54 0.00 -1.79", "F -0.01 -1.23 1.03", "Ru 1.54 0.00 -1.79", "Al -2.97 2.14 -1.85", "Al -2.98 -2.14 -1.84", "Al 0.00 -2.10 -1.88", "Al 0.00 2.10 -1.88", "Al 0.00 0.00 -3.91", "Al -2.99 0.00 -3.99", "Ru -4.41 0.00 -1.86", "Ru -1.49 2.11 -3.95", "Ru -1.49 -2.11 -3.95"]}, "run_times": ["the ground state of a slab in VASP, in PBEsol and then RPBE and then r²SCAN (67 atoms): 843 s on 16 vCPUs (AMD EPYC).", "a core hole of a slab in VASP, in PBEsol and then RPBE and then r²SCAN, 3 runs (67 atoms): 689 to 1,168 s each on 16 vCPUs (AMD EPYC, Intel Xeon)."]}